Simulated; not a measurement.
{"formula": "MnPd4Au2", "space_group": "P1", "property": "orbital make-up of the electronic states", "method": {"name": "r²SCAN, with Löwdin's projections of the states", "program": "our DFT code", "known_error": "In our tests on 61 crystals, our DFT code and VASP agreed within 0.05 eV on a centre and 1 point on a share nine times in ten, but another choice of orbitals often changes a share by 10 to 60% of itself, and typically moves a centre by 0.1 eV, or by 0.3 for an early metal's d and 0.7 for a metal's p."}, "notes": ["Our DFT code projects the states on free atoms' orbitals, made orthogonal by Löwdin's method, and our own script averages over energy, so counts and shares are approximate.", "A shell's centre is the mean energy of the middle 80% of its filled states, over all its element's atoms, and its marks are the means around their 10% and 90% points. Its count includes its share of the bonds, so a formally empty shell has one too.", "Energies are from the Fermi level, and states are counted down to −12 eV. A shell may have gaps between its marks, so its centre is a mean and needn't be a level. Weight in a distant band can pull a mark far out, and the centre too.", "Densities of states are of both spins, and are converged to about 5%, except beside narrow peaks and in dips. Those at the Fermi level are averaged over about 0.1 eV, so beside a steep edge they take in its tail.", "The rest of the states lies in shells that aren't named, such as most elements' outer s, or in no orbital, as between the atoms. Most metals' empty p shells aren't projected on, so their neighbours' counts and shares take in part of that weight.", "These states are calculated without spin–orbit coupling, which would split Au 5d.", "The remaining notes are on the crystal's structure and ground state.", "r²SCAN can give a metal moments that are too large, or that the real one lacks, and can choose the wrong order."], "values": {"filled_shells": {"Mn 3d": {"electrons_per_atom": 5.4, "centre_eV": -3.16, "lower_mark_eV": -4.9, "upper_mark_eV": -1.4}, "Pd 4d": {"electrons_per_atom": 9.4, "centre_eV": -2.35, "lower_mark_eV": -4.7, "upper_mark_eV": -0.6}, "Au 5d": {"electrons_per_atom": 9.7, "centre_eV": -4.33, "lower_mark_eV": -5.8, "upper_mark_eV": -1.7}}, "states_at_the_fermi_level_per_eV_per_atom": 0.41, "mean_states_per_eV_per_atom_in_ranges_from_the_fermi_level": {"−1.5 to 0 eV": 1.41, "−0.3 to 0 eV": 0.63, "0 to 0.3 eV": 0.35, "0 to 1.5 eV": 0.32}, "shares_at_the_fermi_level_percent": {"Pd 4d": 61, "Au 5d": 8, "Mn 3d": 4, "the rest": 28}, "states_at_the_fermi_level_per_eV_per_atom_of_its_element": {"Mn 3d": 0.11, "Pd 4d": 0.43, "Au 5d": 0.11}}, "structure": {"cell": {"a": 5.598, "b": 6.339, "c": 6.889, "alpha": 111.95, "beta": 91.55, "gamma": 103.15}, "sites": [["Mn", "1a", 0, 0, 0], ["Mn", "1a", 0.2993, 0.14, 0.6928], ["Pd", "1a", 0.0795, 0.2775, 0.4189], ["Pd", "1a", 0.22, 0.8527, 0.279], ["Pd", "1a", 0.3539, 0.4089, 0.1236], ["Pd", "1a", 0.5816, 0.2807, 0.4214], ["Pd", "1a", 0.6493, 0.5637, 0.8501], ["Pd", "1a", 0.7985, 0.1358, 0.7111], ["Pd", "1a", 0.8622, 0.4214, 0.1371], ["Pd", "1a", 0.947, 0.7192, 0.5748], ["Au", "1a", 0.1433, 0.5607, 0.851], ["Au", "1a", 0.4386, 0.7027, 0.5602], ["Au", "1a", 0.5003, 0.9978, 0.9907], ["Au", "1a", 0.7241, 0.8505, 0.28]], "relaxed_in": "r²SCAN", "starting_structure": "a calculated one from the Alexandria database"}, "ground_state": {"method": "r²SCAN", "program": "our DFT code", "energy_above_hull_meV_per_atom": 26, "magnetic_order": "antiferromagnetic"}, "notes_on_the_results": {"notes": ["Within 1.5 eV of the Fermi level the density of states, per eV and atom and averaged over about 0.1 eV, is highest (1.79) at the lower end of that range. Within 1.5 eV of the Fermi level it is lowest (0.30) at +0.90 eV."]}, "run_times": {"this_property": ["Our DFT code, r²SCAN single point with density of states (28 atoms, 144 k-points, 792-point k-mesh for the density of states, spin-polarised): 29 min on 16 vCPUs (Intel Xeon)."]}}